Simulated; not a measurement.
{"formula": "AgIn3As2S2", "space_group": "P-4m2", "property": "Seebeck coefficient against doping and temperature", "of": {"carriers": "holes"}, "method": {"name": "Boltzmann equation at a constant relaxation time, on r²SCAN's bands with spin–orbit coupling and without rVV10", "program": "The DFT code and BoltzTraP2 26.3.1", "known_error": "In our tests on 18 doped crystals with gaps under 1 eV in r²SCAN, it missed 76 measured coefficients by 24 μV/K in the median, and nine in ten by under 100. Our checks add no k-points between the lines that a note describes, so a value can occasionally be off by several times what they show, above all where many bands cross near an edge, as in a supercell."}, "notes": ["The undoped values hang on the gap, and the coefficient above all on the assumption that electrons and holes have the same relaxation time. At 300 K they hold only for a perfect crystal, since a real one's defects can outnumber so few carriers.", "Each mass is that of one parabolic band with as many holes and the same conductivity or Seebeck coefficient. Those are of the holes alone, and count the undoped crystal's own among them.", "The values without an axis are for grains of all orientations side by side.", "While one sign of carrier conducts, the coefficient depends on how the relaxation time changes with energy, and not on its length. The second set of values has scattering in proportion to the density of states, which in doped crystals missed measurements by more, nearly always falling short, and sometimes had the wrong sign.", "The highest power factor is sought among the dopings of 10¹⁷ to 10²¹ per cm³ that give the coefficient the carriers' own sign, and leave the Fermi level within 0.5 eV of the gap.", "Doping only moves the Fermi level in the static crystal's bands, which is crude at 10²¹ per cm³. Phonon drag and polarons are left out, and whether the crystal can be so doped or so heated isn't calculated.", "The remaining notes are on the crystal's structure and ground state.", "r²SCAN+rVV10 puts Cu's and Ag's filled d levels too high, so such a compound's gap is typically 0.6 to 1.1 eV too narrow, and can close."], "caution": "Some of these results are doubtful; see the notes after them.", "structure": {"cell": {"a": 4.205, "c": 11.831}, "sites": [["Ag", "1a", 0, 0, 0], ["In", "1d", 0, 0, 0.5], ["In", "2f", 0.5, 0.5, 0.2386], ["As", "2g", 0, 0.5, 0.3689], ["S", "2g", 0, 0.5, 0.8788]], "relaxed_in": "r²SCAN+rVV10", "starting_structure": "a calculated one, made by putting other elements into a structure from the Materials Project or the Crystallography Open Database and relaxing it with the learned potential PET-OMat"}, "values": {"net_doping_per_cm3": [1e+18, 1e+19, 1e+20, 1e+21], "seebeck_coefficient_microvolt_per_K": {"300 K": [482, 327, 159, 52], "600 K": [-107, 291, 248, 100], "900 K": [-102, 2, 280, 138]}, "seebeck_coefficient_with_scattering_by_density_of_states_microvolt_per_K": {"300 K": [-272, 159, 78, 22], "600 K": [-150, -250, -11, 55], "900 K": [-88, -127, -207, 51]}, "seebeck_coefficient_by_axis_microvolt_per_K": {"a": {"300 K": [482, 326, 159, 58], "600 K": [-98, 301, 253, 106], "900 K": [-93, 20, 288, 143]}, "c": {"300 K": [486, 331, 157, 26], "600 K": [-131, 258, 231, 73], "900 K": [-128, -51, 249, 115]}}, "conductivity_over_relaxation_time_1e18_per_ohm_m_s": {"300 K": [0.041, 0.39, 3.6, 23], "600 K": [0.37, 0.39, 3.0, 22], "900 K": [1.4, 1.0, 2.6, 21]}, "conductivity_over_relaxation_time_by_axis_1e18_per_ohm_m_s": {"a": {"300 K": [0.048, 0.45, 4.1, 28], "600 K": [0.42, 0.45, 3.5, 27], "900 K": [1.5, 1.1, 3.2, 26]}, "c": {"300 K": [0.028, 0.27, 2.5, 13], "600 K": [0.29, 0.26, 1.9, 12], "900 K": [1.1, 0.76, 1.6, 11]}}, "undoped_seebeck_coefficient_microvolt_per_K": {"300 K": -273, "600 K": -142, "900 K": -109}, "undoped_seebeck_coefficient_with_scattering_by_density_of_states_microvolt_per_K": {"300 K": -285, "600 K": -126, "900 K": -83}, "undoped_seebeck_coefficient_by_axis_microvolt_per_K": {"a": {"300 K": -270, "600 K": -136, "900 K": -100}, "c": {"300 K": -283, "600 K": -159, "900 K": -132}}, "undoped_conductivity_over_relaxation_time_1e18_per_ohm_m_s": {"300 K": 0.028, "600 K": 0.47, "900 K": 1.4}, "undoped_conductivity_over_relaxation_time_by_axis_1e18_per_ohm_m_s": {"a": {"300 K": 0.031, "600 K": 0.52, "900 K": 1.6}, "c": {"300 K": 0.02, "600 K": 0.37, "900 K": 1.1}}, "undoped_carriers_of_each_sign_per_cm3": {"300 K": 4.9e+16, "600 K": 1.2e+18, "900 K": 5e+18}, "fermi_level_below_the_valence_band_top_eV": {"300 K": [-0.07, -0.01, 0.07, 0.21], "600 K": [-0.2, -0.11, 0.02, 0.2], "900 K": [-0.29, -0.22, -0.05, 0.18]}, "conductivity_mass_in_electron_masses": {"300 K": [0.71, 0.72, 0.78, 1.2], "600 K": [0.91, 0.91, 0.95, 1.3], "900 K": [1.1, 1.1, 1.1, 1.3]}, "seebeck_mass_in_electron_masses": {"300 K": [1.2, 1.3, 1.4, 1.7], "600 K": [1.5, 1.5, 1.6, 1.8], "900 K": [1.7, 1.7, 1.7, 1.8]}, "highest_power_factor_over_relaxation_time_1e10_W_per_m_K2_s": {"300 K": 9.5, "600 K": 24, "900 K": 40}, "doping_at_that_power_factor_per_cm3": {"300 K": 2e+20, "600 K": 4e+20, "900 K": 9e+20}, "seebeck_coefficient_at_that_power_factor_microvolt_per_K": {"300 K": 124, "600 K": 145, "900 K": 148}, "gap_of_these_bands_eV": 0.19}, "ground_state": {"method": "r²SCAN+rVV10", "program": "dft", "energy_above_hull_meV_per_atom": 42, "magnetic_order": "none"}, "notes_on_the_results": {"notes": ["The undoped crystal's own electrons and holes change the coefficient by 10 μV/K or more up to 10¹⁸ per cm³ at 300 K, up to 10¹⁹ at 600 K and up to 10²⁰ at 900 K, and the second set's often at heavier doping and lower temperature too. Those values, of which some even have their sign reversed, hang on the gap, and on giving electrons and holes the same relaxation time. r²SCAN usually makes a gap too narrow. HSE06 gives these bands a gap of 0.66 eV.", "The bands have a gap of 0.19 eV, against a gap of 0.22 eV without spin–orbit coupling.", "Within 0.3 eV of their top, the valence bands have maxima at Γ (one valley), at Γ (one valley, 0.05 eV lower) and at Γ (one valley, 0.23 eV lower).", "The sums count the calculated bands' states within 1.2 eV of the band edges, with BoltzTraP2's limit on the Fermi function's argument (fd._FD_XMAX) set to 60. For the second set, our script finds the mean squared velocity at each energy in bins of 0.005 meV, on up to eight randomly shifted k-meshes.", "BoltzTraP2 interpolated the bands from 466 k-points that symmetry leaves distinct, and misses further points near the edges by about 1 meV. The crystal's lattice planes lie up to 11.8 Å apart, so each k-point near a band edge was put on a line of 16 across the zone, at right angles to those planes. As a check, the sums were repeated with lines of half as many, and with a Fourier series that is smoother from one line to the next, and on a coarser mesh of the interpolated bands, each time with other random shifts. That changes the given tables of Seebeck coefficients and conductivities by 4% or less, with a coefficient's size taken as at least 86 μV/K and at most 500."]}, "run_times": {"this_property": ["r²SCAN single point, 2 runs (8 atoms): 10 s (50 k-points) and 14 s (196 k-points) on 4 vCPUs (Intel Xeon 6975P-C).", "r²SCAN single point with band energies, 3 runs (8 atoms, 128 k-points): from 10 s (bands at 3 k-points) to 13 s (bands at 85 k-points) on 4 vCPUs, summing to 33 s.", "r²SCAN+SOC single point with band energies, 4 runs (8 atoms, 100 k-points): from 15 s (bands at 16 k-points) to 26 s (bands at 65 k-points) on 16 vCPUs (AMD EPYC), summing to 83 s.", "r²SCAN+SOC single point with band energies, 2 runs (8 atoms, 100 k-points): 3.2 min (bands at 171 k-points) and 7.1 min (bands at 170 k-points) on 4 vCPUs (Intel Xeon).", "BoltzTraP2, band interpolation and Boltzmann transport, 4 runs (8 atoms, 12 bands): from 19 s to 33 s (both of those: 466 irreducible k-points) on 4 vCPUs (AMD EPYC), summing to 1.7 min.", "BoltzTraP2, band interpolation and search for valleys (8 atoms, 12 bands, 131 irreducible k-points): 8 s on 4 vCPUs (Intel Xeon).", "Together these used 74 vCPU-minutes."]}}